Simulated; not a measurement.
{"formula": "BiMnO3", "space_group": "C2/c", "property": "relaxed structure and ground state", "method": {"name": "r²SCAN+rVV10", "program": "dft", "spin_orbit_shift_from": {"band gap": "r²SCAN+rVV10+SOC", "formation energy": "r²SCAN+rVV10+SOC"}, "in_general": "The crystal is relaxed with density functional theory in a plane-wave PAW code, using r²SCAN+rVV10, with spin. That is r²SCAN, a meta-GGA functional, with the nonlocal rVV10 term for dispersion forces. DFT starts from a learned potential's guess (PET-MAD or PET-OMat) where that lies near the starting structure, and from the starting structure too where the guess goes far. A few collinear magnetic orders are tried wherever a moment survives, and the relaxation keeps the starting symmetry unless such an order lowers it. All this is at 0 K, for perfectly ordered crystals, without zero-point energy, spin–orbit coupling or a Hubbard U.", "caveats": ["The ground state's runs didn't search the filling of the open d or f shell, so a state of lower energy, perhaps with a gap, may have been missed."]}, "structure": {"cell": {"a": 9.539, "b": 5.493, "c": 9.644, "beta": 108.01}, "sites": [["Bi", "8f", 0.133, 0.2151, 0.6262], ["Mn", "4c", 0.25, 0.25, 0], ["Mn", "4e", 0, 0.2411, 0.25], ["O", "8f", 0.0902, 0.1917, 0.083], ["O", "8f", 0.159, 0.4639, 0.382], ["O", "8f", 0.15, 0.0384, 0.8417]], "relaxed_in": "r²SCAN+rVV10", "starting_structure": "a calculated one from the Materials Project", "before_relaxation": {"space_group": "C2/c", "cell": {"a": 9.709, "b": 5.7, "c": 10, "beta": 110.85}, "sites": [["Bi", "8f", 0.137, 0.2177, 0.6236], ["Mn", "4c", 0.25, 0.25, 0], ["Mn", "4e", 0, 0.213, 0.25], ["O", "8f", 0.096, 0.1747, 0.079], ["O", "8f", 0.1464, 0.4334, 0.3716], ["O", "8f", 0.1494, 0.0433, 0.8344]]}}, "values": {"volume_Å3_per_atom": 12.01, "density_g_per_cm3": 8.62, "formation_energy_eV_per_atom": -1.748, "cohesive_energy_eV_per_atom": 4.66, "band_gap_eV": 0.0, "formation_energy_with_spin_orbit_eV_per_atom": -1.659, "band_gap_with_spin_orbit_eV": 0.0, "magnetic_order": "ferromagnetic", "net_spin_moment_μB_per_formula_unit": 4.0, "largest_atomic_spin_moment_μB": 3.79}, "notes_on_the_results": {"notes": ["Relaxed BiMnO₃: space group C2/c, 20 atoms in the primitive cell, 12.01 Å³ per atom, 8.62 g/cm³", "Neighbours: Bi has 8 O at 2.24 to 2.98 Å [1 more O at 3.13 Å]. Mn1 has 6 O (2 at 1.92, 2 at 1.95 and 2 at 1.98 Å) [MnO₆ octahedron, angles 84 to 96°]. Mn2 has 6 O (2 at 2.06, 2 at 2.07 and 2 at 2.10 Å) [MnO₆ octahedron, angles 81 to 107°]. O1 has 2 Mn at 1.95 and 2.07 Å (150° apart) and 2 Bi at 2.29 and 2.44 Å. O2 has 2 Mn at 1.98 and 2.06 Å and 3 Bi (1 at 2.24, 1 at 2.80 and 1 at 2.98 Å). O3 has 2 Mn at 1.92 and 2.10 Å and 3 Bi (1 at 2.25, 1 at 2.67 and 1 at 2.97 Å). The shortest Bi–Mn distance is 3.18 Å, Bi–Bi 3.76 Å and Mn–Mn 3.88 Å.", "Formation energy: −1.748 eV per atom, from rhombohedral Bi (space group R-3m), antiferromagnetic δ-Mn (space group Im-3m, lower in r²SCAN+rVV10 than its usual form) and O₂ molecules.", "Magnetism: ferromagnetic, with a net moment of 4.00 μB per formula unit (μ₀M = 0.776 T). The pairs that O bridges at over 140° are Mn–O–Mn at 3.88 to 3.97 Å (150 to 160°). The moments within atomic spheres, whose radii are about 0.4 of each atom's shortest bond and so grow with it, are Mn1 3.00, Mn2 3.79, O2 0.03 μB.", "This is the lowest state found from 15 collinear starts. On the structure relaxed from parallel spins, rougher runs with fewer k-points give the states these energies in meV per Mn, by the share of pairs that are opposed: parallel, 0; half of Mn1–Mn2 at 3.88 Å, none at 3.90 Å, none at 3.97 Å and 1/3 of Mn1–Mn1 at 5.50 Å, +19.9; all of Mn1–Mn2 at 3.88 Å, none at 3.90 Å, none at 3.97 Å and 2/3 of Mn1–Mn1 at 5.50 Å, +52; all of Mn1–Mn2 at 3.88 Å, all at 3.90 Å, all at 3.97 Å and none of Mn1–Mn1 at 5.50 Å, +208. An order that turns over less often, as with two layers up and two down, or unevenly, as with one spin in four, lies closer to parallel spins, at +19.9 meV per Mn in the rougher runs, but isn't counted as the best other state. The list leaves out further states, from +65 up.", "Band gap (r²SCAN+rVV10): none, as the valence and conduction bands overlap, by at least 0.13 eV. The density of states at the Fermi level, averaged over about 0.1 eV, is 0.04 per eV per atom. Its spin polarisation is 100%, in favour of the majority spin. It is a half-metal: the minority spin has a gap of 2.88 eV, with the Fermi level 1.95 eV above the gap's lower edge.", "Band gap in r²SCAN+rVV10, with spin–orbit coupling: none, as the valence and conduction bands, of both spins together, overlap by at least 0.16 eV. Without it there is none, as they overlap by at least 0.13 eV. The two overlaps come from different k-points, so a change in them needn't all be the coupling's. The coupling hardly changes the density of states at the Fermi level.", "Spin moments in μB with the coupling (and without it, on the same k-mesh), started from the ground state's own along c: Mn 3.00 to 3.78 (3.00 to 3.79), net 3.99 (4.00) per formula unit. Orbital moments aren't counted.", "In r²SCAN+rVV10 the coupling raises the formation energy by 0.089 eV per atom, to −1.659."]}, "run_times": {"this_calculation": ["r²SCAN+rVV10 single point (20 atoms, 32 k-points, spin-polarised): 23 s on 4 vCPUs (Intel Xeon).", "r²SCAN+rVV10 single point, 23 runs (spin-polarised): from 6 s (20 atoms, 81 k-points, light settings) to 38 s (40 atoms, 84 k-points) on 16 vCPUs, summing to 6.6 min.", "r²SCAN+rVV10 relaxation, 6 runs (spin-polarised): from 21 s (20 atoms, 81 k-points, 9 steps) to 62 s (40 atoms, 48 k-points, 12 steps) on 16 vCPUs, summing to 4.2 min.", "r²SCAN+rVV10 single point with band energies, 3 runs (20 atoms, 405 k-points, spin-polarised): from 25 s (bands at 9 k-points) to 58 s (bands at 242 k-points) on 16 vCPUs, summing to 2.1 min.", "r²SCAN+rVV10 single point with density of states (20 atoms, 81 k-points, 648-point k-mesh for the density of states, spin-polarised): 64 s on 16 vCPUs (Intel Xeon).", "r²SCAN+rVV10+SOC single point with density of states (20 atoms, 81 k-points, 648-point k-mesh for the density of states): 4.1 min on 16 vCPUs (AMD EPYC).", "r²SCAN+rVV10+SOC single point with band energies (20 atoms, 81 k-points, bands at 15 k-points): 2.0 min on 16 vCPUs (AMD EPYC).", "Together these used 5.4 vCPU-hours."]}}